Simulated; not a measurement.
{"formula": "Cs2KHfOF5", "space_group": "I4mm", "property": "refractive index and optical absorption", "method": {"name": "r²SCAN by independent particles, moved to HSE06's gap, without excitons, local fields, phonons or spin–orbit coupling", "program": "dft", "known_error": "In our tests on 54 crystals with direct gaps over 1.2 eV, it missed the refractive index measured below the gap by 3% on average, while Abbe numbers were about a quarter too high, and absorption near the edge was often only half the measured."}, "notes": ["The onsets share the error of HSE06's gap. In our tests on 19 crystals other than halides to which it gave over 6 eV, HSE06 missed the measured gap, mostly an edge of absorption, by 0.65 eV on average, and was usually too narrow.", "The remaining notes are on the crystal's structure and ground state.", "The gap of a halide in r²SCAN is typically 25 to 35% too narrow, by our tests."], "structure": {"cell": {"a": 6.53, "c": 9.342}, "sites": [["Cs", "4b", 0, 0.5, 0], ["K", "2a", 0, 0, 0.2427], ["Hf", "2a", 0, 0, 0.7622], ["O", "2a", 0, 0, 0.9621], ["F", "2a", 0, 0, 0.527], ["F", "8c", 0.2205, 0.2205, 0.7379]], "relaxed_in": "r²SCAN", "starting_structure": "a calculated one from the Alexandria database"}, "values": {"refractive_index_at_long_wavelengths": 1.55, "electronic_permittivity": 2.42, "refractive_index_at_589_nm": 1.57, "refractive_index_at_589_nm_by_polarisation": {"across c": 1.55, "along c": 1.61}, "birefringence_at_long_wavelengths": 0.057, "birefringence_at_589_nm": 0.061, "abbe_number": 68, "onset_of_direct_absorption_at_1_per_μm_eV": 6.8, "onset_above_band_gap_eV": 0.42, "onset_of_direct_absorption_at_10_per_μm_eV": 7.79, "direct_absorption_at_589_nm_per_μm": 0, "efficiency_of_an_ideal_solar_cell_0.5_μm_thick_by_direct_absorption_percent": 0.0}, "ground_state": {"method": "r²SCAN", "program": "dft", "energy_above_hull_meV_per_atom": 4, "magnetic_order": "none"}, "notes_on_the_results": {"notes": ["Every transition is moved up by 0.89 eV, which makes the least direct gap 6.38 eV, as in HSE06. That is also its band gap.", "The transition across r²SCAN's least direct gap, at Γ, is weak: its Kane energy 2|p|²/m is 0.52 eV, as a mean over polarisations (0.78 across c and 0.00 along c). That is summed over the 2 transitions within about 0.03 eV of the lowest. The first transition at that point whose mean Kane energy is 1 eV or more lies 1.39 eV higher.", "Direct absorption that is under 1 per μm, but can still matter in a thick piece, begins at the least direct gap of 6.38 eV.", "Some polarisation reaches 1 per μm at 6.67 eV, and at 7.07 eV all of them do, a spread of 0.40 eV. By axis, it is first reached at 6.67 eV across c and 7.07 eV along c.", "Up to 13 eV, the mean ε₂, smoothed by 0.1 eV, has 5 peaks, of which the lowest in energy and the most prominent are 2.2 at 8.0 eV, 2.6 at 10.2 eV, 2.6 at 11.0 eV and 2.2 at 12.2 eV."]}, "run_times": {"this_property": ["HSE06 single point with band energies (10 atoms, 3×3×3 k-mesh, bands at 4 k-points): 11 s on 16 vCPUs (Intel Xeon).", "r²SCAN single point with independent-particle optics (10 atoms, 75 k-points, 91 bands, k·p interpolation between the k-points): 50 s on 4 vCPUs (Intel Xeon).", "r²SCAN single point with independent-particle optics (10 atoms, 75 k-points, 1 k-point for the optics, 29 empty bands): 19 s on 4 vCPUs (Intel Xeon).", "Together these used 7.5 vCPU-minutes."]}}